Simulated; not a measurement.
{"formula": "BaO2", "space_group": "I4/mmm", "property": "point defect", "of": {"defect": "F on O's site"}, "method": {"name": "DD-RSH-CAM supercell at one k-point, with the atoms held where r²SCAN left them after a search in PBEsol, and corrected for its size", "program": "VASP 6.6.1, with our DFT code for the band gap and the permittivities, and pydefect 0.10.1 for the correction", "known_error": "Seventeen donors' levels were 0.19 eV from measured ones on average, but the six deeper than 0.1 eV were 0.4 off and the worst 1.7."}, "notes": ["Charges from +1 to −1 were calculated, in a supercell of 48 atoms whose images lie 10.3 Å apart. There, at one mean-value k-point, away from Γ, VASP relaxed eight defect structures with PBEsol, and then, with r²SCAN, the best at each charge that the defect held. A relaxation stops, often at its first step in the second functional, once it is predicted to gain under 4 meV more in the first or 8 meV in the second, and that gain is counted. One that runs out of steps may have up to 50 meV left. The size correction (after Kumagai and Oba) uses a static permittivity of 13.0 to 14.5 by axis.", "Only the nearest neighbours are listed, so longer bonds may be left out.", "In our tests on nine oxides of Zn, Cd or main-group metals, DD-RSH-CAM's gap was always wider than the measured one, by 0.7 eV on average. So this gap may be too wide, and levels may lie nearer one edge or both than is given.", "The remaining notes are on the crystal's structure and ground state.", "The gap in r²SCAN is typically 20 to 30% too narrow, by our tests."], "caution": "Some of these results are doubtful; see the notes after them.", "structure": {"cell": {"a": 3.81, "c": 6.858}, "sites": [["Ba", "2a", 0, 0, 0], ["O", "4e", 0, 0, 0.3921]], "relaxed_in": "r²SCAN", "starting_structure": "a measured one from the Crystallography Open Database"}, "values": {"host_band_gap_eV": 5.65, "stable_charges": [0, -1], "further_charges_may_be_stable": true, "transition_levels": [{"charges": "0/-1", "above_valence_band_eV": 2.25, "below_conduction_band_eV": 3.39}]}, "ground_state": {"method": "r²SCAN", "program": "our DFT code", "energy_above_hull_meV_per_atom": 0, "magnetic_order": "none"}, "notes_on_the_results": {"notes": ["VASP then ran DD-RSH-CAM on two of the defect's structures and on the perfect cell, with the atoms held. Those are the states that were stable in r²SCAN or might become so, and the hybrid hasn't tested any other charge. The valence-band top is the perfect cell's highest level, moved by r²SCAN's step from its k-point to the true top, and the gap of 5.6 eV is DD-RSH-CAM's by our DFT code. DD-RSH-CAM's share of exact exchange falls from 100% at short range to 30% at long range, which is the inverse of the crystal's electronic permittivity, and is half way between at 0.3 Å.", "As the Fermi level rises through the gap, the defect's charge goes from 0 to −1. (0/−1) lies 2.25 eV above the valence-band top and 3.39 eV below the conduction-band bottom. No positive state was found to be stable in the gap (but no starting structure put a second hole into the first one's distortion).", "Counting from the valence-band top, the study from r²SCAN's energies, in HSE06's gap of 3.8 eV, has (0/−1) at 1.43 eV. That puts (0/−1) 2.39 eV below HSE06's conduction-band bottom. That study's energy at a charge of 0 isn't plain r²SCAN's, whose self-interaction tends to spread a carrier. The trapped hole's energy is taken from its orbital, as calculated in the same structure without that carrier.", "At a charge of 0, with one unpaired electron and 95% of the atoms' spin on two O, it has 4 O at 2.46 to 2.89 Å and 4 Ba at 2.47 to 2.76 Å, where O had 1 O at 1.48 Å and 1 Ba at 2.79 Å, and lies 1.8 Å off the site. At a charge of −1, it has 4 Ba at 2.47 to 2.72 Å and 4 O at 2.60 to 2.83 Å, where O had 1 O at 1.48 Å, and lies 1.8 Å off the site.", "At a charge of 0, DD-RSH-CAM leaves a force of 1.7 eV/Å, net of any in the perfect cell, on an atom, so that state might gain up to some tenths of an eV by relaxing. With self-interaction taken out, the study in r²SCAN traps a hole 1.43 eV from the valence-band top, at a charge of 0. Methods can differ by half an eV or more on such a carrier, even on one structure.", "The remaining notes are on the crystal's structure and ground state.", "Learned potentials relaxed some other structures of this formula and put them higher, and DFT didn't calculate them, so one may still be lower."]}, "run_times": {"this_property": ["Our DFT code, r²SCAN DFPT permittivity and Born charges with their ground state (3 atoms, 7×7×7 k-mesh, 7×7×7 k-mesh for the density and further k-points of its own for the field's response): 11 s on 4 vCPUs (AMD EPYC).", "Our DFT code, RPA@r²SCAN dielectric matrix at one q-point with its ground state (3 atoms, 2×2×2 k-mesh, 447 empty bands, 150 eV screening cutoff): 5 s on 4 vCPUs (AMD EPYC).", "Our DFT code, DD-RSH-CAM single point (3 atoms, 6×6×6 k-mesh): 9 s on 16 vCPUs (AMD EPYC).", "Our DFT code, DD-RSH-CAM's screened stand-in single point with band energies (3 atoms, 6×6×6 k-mesh, bands at 1 k-point): 7 s on 16 vCPUs (AMD EPYC).", "Our DFT code, r²SCAN single point (3 atoms, 200 k-points): 3 s on 4 vCPUs (Intel Xeon).", "Our DFT code, HSE06 single point with band energies (3 atoms, 6×6×6 k-mesh, bands at 1 k-point): 5 s on 16 vCPUs (AMD EPYC).", "Our DFT code, r²SCAN single point with band energies (3 atoms, 432 k-points, bands at 4 k-points): 2 s on 4 vCPUs (AMD EPYC).", "Our DFT code, r²SCAN DFPT Γ-point phonons, permittivity and Born charges with their ground state (3 atoms, 7×7×7 k-mesh, 7×7×7 k-mesh for the density and further k-points of its own for the field's response): 7 s on 4 vCPUs (AMD EPYC).", "pydefect, finite-size charge corrections, 20 runs: 2 to 3 s each on 4 vCPUs, summing to 49 s.", "Its runs, timed or not, include those on the perfect crystal, and the semilocal search for the defect's structures."]}}